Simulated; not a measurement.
{"formula": "PtCu3", "space_group": "I4/mmm", "property": "electric field gradients and quadrupole couplings", "method": {"name": "r²SCAN", "program": "dft", "known_error": "These runs use's own PAW data, which differ from the ground state's."}, "notes": ["The gradients are for atoms at rest. Vzz is the tensor's principal value of largest size. A coupling is the size of eQVzz/h, for the isotope's tabulated quadrupole moment Q (Stone, IAEA, INDC(NDS)-0833, 2021). A site's number counts its element's sites in the structure's order.", "Spin–orbit coupling is left out, which can move the gradients at and beside Pt. In our tests it moved some heavy elements' by next to nothing, and Bi's in Bi₂Se₃ by over half.", "We haven't compared a gradient at Pt with measurement, so the known error doesn't cover it."], "caution": "Some of these results are doubtful; see the notes after them.", "structure": {"cell": {"a": 3.72, "c": 14.45}, "sites": [["Pt", "4e", 0, 0, 0.1248], ["Cu", "4c", 0, 0.5, 0], ["Cu", "4d", 0, 0.5, 0.25], ["Cu", "4e", 0, 0, 0.3743]], "relaxed_in": "r²SCAN", "starting_structure": "a calculated one from the Alexandria database"}, "values": {"sites": {"Pt": {"Vzz_1e21_V_per_m2": 1.73, "asymmetry": 0.0, "Vzz_axis": "along c"}, "Cu1": {"Vzz_1e21_V_per_m2": 2.98, "asymmetry": 0.0, "isotope": "63Cu", "quadrupole_coupling_size_MHz": 15.8, "highest_NQR_line_MHz": 7.92}, "Cu2": {"Vzz_1e21_V_per_m2": -0.92, "asymmetry": 0.0, "isotope": "63Cu", "quadrupole_coupling_size_MHz": 4.88, "highest_NQR_line_MHz": 2.44}, "Cu3": {"Vzz_1e21_V_per_m2": 3.69, "asymmetry": 0.0, "isotope": "63Cu", "quadrupole_coupling_size_MHz": 19.6, "highest_NQR_line_MHz": 9.8}}}, "ground_state": {"method": "r²SCAN", "program": "dft", "energy_above_hull_meV_per_atom": 0, "magnetic_order": "none"}, "notes_on_the_results": {"notes": ["At Pt, a coarser mesh of k-points changes the gradient by 6%.", "By Löwdin's projections in the DFT code, Pt's d orbitals hold 9.29 electrons, and dxy + dx²−y² − (dxz + dyz)/2 − dz² is −0.02, with z along the axis of Vzz. These counts move charge from anions to cations, so they compare only between sites with like neighbours, and to about 0.03 electron. A positive imbalance makes Vzz more positive, but uneven p orbitals, which aren't counted, often outweigh it.", "The gradient at Pt is what is left of large parts that cancel.", "At Cu1, Cu2 and Cu3, a coarser mesh of k-points may change the gradient by up to a quarter, or by 0.04 × 10²¹ V/m² where it is small."]}, "run_times": {"this_property": ["r²SCAN single point with electric field gradients (8 atoms, 4,096 k-points): 43 s on 4 vCPUs (Intel Xeon).", "r²SCAN single point with electric field gradients on a coarser k-mesh as a check (8 atoms, 1,728 k-points): 28 s on 4 vCPUs (Intel Xeon).", "r²SCAN single point (8 atoms, 1,125 k-points): 36 s on 4 vCPUs (AMD EPYC).", "Together these used 7.1 vCPU-minutes."]}}